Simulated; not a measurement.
{"formula": "C8H4N8", "space_group": "P2_1", "property": "band gap under pressure", "method": {"name": "r²SCAN+rVV10, from cells of slightly less and more volume with the shape and atoms relaxed, at 0 K", "program": "dft", "known_error": "In our tests of r²SCAN on nine mostly stiff crystals without moments, the gap's dE/d ln V was on average 1.0 eV from the measured one and its dE/dP 7 meV per GPa, though a soft crystal's error per GPa can be many times that."}, "notes": ["Its molecules, chains or layers are only weakly bound to one another, so the modulus, and any slope per GPa, is rough.", "The remaining notes are on the crystal's structure and ground state.", "In a crystal of molecules, the gap in r²SCAN+rVV10 was typically 35 to 45% narrower than by G₀W₀ in our tests."], "caution": "Some of these results are doubtful; see the notes after them.", "structure": {"cell": {"a": 7.46, "b": 5.052, "c": 11.738, "beta": 104.55}, "sites": [["C", "2a", 0.0247, -0.0008, 0.2511], ["C", "2a", 0.0308, 0.8589, 0.6281], ["C", "2a", 0.0366, 0.3047, 0.8407], ["C", "2a", 0.097, 0.6803, 0.7181], ["C", "2a", 0.1565, 0.3576, 0.4334], ["C", "2a", 0.2135, 1, 0.313], ["C", "2a", 0.2786, 0.1792, 0.4046], ["C", "2a", 0.3262, 0.8048, 0.2776], ["H", "2a", 0.1259, 0.9998, 0.6054], ["H", "2a", 0.2064, 0.494, 0.5057], ["H", "2a", 0.2422, 0.6803, 0.764], ["H", "2a", 0.4229, 0.1756, 0.4527], ["N", "2a", 0.068, 0.6249, 0.1277], ["N", "2a", 0.2236, 0.311, 0.8966], ["N", "2a", 0.2452, 0.6339, 0.1907], ["N", "2a", 0.2859, 0.1187, 0.9591], ["N", "2a", 0.3638, 0.9572, 0.0167], ["N", "2a", 0.373, 0.463, 0.1732], ["N", "2a", 0.4739, 0.0304, 0.7519], ["N", "2a", 0.5037, 0.7403, 0.314]], "relaxed_in": "r²SCAN+rVV10", "starting_structure": "a measured one from the Crystallography Open Database"}, "values": {"gap_slope_with_pressure_meV_per_GPa": -41.5, "gap_slope_with_log_volume_eV": 0.52, "least_direct_gap_slope_with_log_volume_eV": 0.44, "hydrostatic_bulk_modulus_GPa": 12.6}, "ground_state": {"method": "r²SCAN+rVV10", "program": "dft", "energy_above_hull_meV_per_atom": 402, "band_gap_eV": 3.15, "magnetic_order": "none"}, "notes_on_the_results": {"notes": ["With 2% less and more volume (steps of 0.02 in ln V), and the shape and atoms relaxed, the pressure changes by +0.28 and −0.23 GPa, which is a bulk modulus of 12.6 GPa. Each 1% of volume changes a by −0.03%, b by 0.71% and c by 0.23%, and the angles too.", "The r²SCAN+rVV10 gap changes by −10 meV when squeezed and by +11 meV when stretched, so dE/d ln V is 0.52 eV and dE/dP is −41.5 meV per GPa.", "The least direct gap changes by −8 meV when squeezed and by +10 meV when stretched, so its dE/d ln V is 0.44 eV and its dE/dP is −35.1 meV per GPa.", "A slope of under 1 eV in the volume is within the method's error, so even its sign is unsure."]}, "run_times": {"this_property": ["r²SCAN+rVV10 relaxation in a fixed cell, 7 runs (40 atoms, 96 k-points): from 34 s (4 steps) to 93 s (10 steps) on 16 vCPUs, summing to 7.0 min.", "r²SCAN+rVV10 single point with band energies, 3 runs (40 atoms, 24 k-points): from 13 s (bands at 36 k-points) to 16 s (bands at 58 k-points) on 16 vCPUs, summing to 42 s.", "Together these used 2.1 vCPU-hours."]}}